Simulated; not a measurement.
{"formula": "MgFeSn2O6", "space_group": "P1", "property": "band gap", "method": {"name": "HSE06, without phonons or spin–orbit coupling, but for the values that name the coupling", "program": "dft", "known_error": "In our tests on 44 magnetic insulators of 3d metals, HSE06 missed the measured gap, mostly an edge of absorption, by 0.7 eV on average, and was usually too wide."}, "notes": ["Those differ slightly, which adds to the error of any difference between the runs, and can by itself fail a check.", "Whether the gap is direct is judged in the zone of the magnetic cell, which is twice as large as the crystal's primitive cell and folds its bands.", "That is with the moments along c, and is only an estimate, since a magnet's band edges may be other states in the two methods.", "The remaining notes are on the crystal's structure and ground state.", "r²SCAN+U can choose the wrong magnetic order, or give one to a crystal that really has none.", "With a U, an order of the d orbitals can distort a crystal far more than it really does."], "caution": "The crystal's structure or ground state is in some doubt; see the notes after the results.", "values": {"band_gap_eV": 1.63, "gap_type": "direct", "least_direct_gap_eV": 1.63, "band_gap_with_spin_orbit_eV": 1.63, "sizes_of_the_largest_moments_within_atomic_spheres_μB": {"Fe": 3.43}}, "structure": {"cell": {"a": 5.282, "b": 5.307, "c": 5.604, "alpha": 91.1, "beta": 117.22, "gamma": 119.67}, "sites": [["Mg", "1a", 0, 0, 0], ["Fe", "1a", 0.4304, 0.7117, 0.1499], ["Sn", "1a", 0.0122, 0.502, 0.5197], ["Sn", "1a", 0.4173, 0.2048, 0.6265], ["O", "1a", 0.203, 0.794, 0.3222], ["O", "1a", 0.2095, 0.9077, 0.8096], ["O", "1a", 0.509, 0.5988, 0.818], ["O", "1a", 0.5222, 0.3908, 0.3256], ["O", "1a", 0.8978, 0.294, 0.8095], ["O", "1a", 0.9319, 0.1187, 0.3252]], "relaxed_in": "r²SCAN+U (U = 2.5 eV on Fe)", "starting_structure": "a calculated one, made by putting other elements into a structure from the Materials Project or the Crystallography Open Database and relaxing it with the learned potential PET-OMat"}, "ground_state": {"method": "r²SCAN+U", "program": "dft", "energy_above_hull_meV_per_atom": 19, "band_gap_eV": 1.17, "band_gap_with_spin_orbit_eV": 1.18, "magnetic_order": "antiferromagnetic"}, "notes_on_the_results": {"notes": ["Spin–orbit coupling doesn't change the gap in r²SCAN+U on this structure, and so is taken not to change HSE06's.", "The remaining notes are on the crystal's structure and ground state.", "The crystal's relaxation began in space group R3 with 10 atoms in the primitive cell, and didn't keep that symmetry.", "The lowest calculated mixture of competing phases rests on the fitted energy of Fe, with which that metal's compounds are usually off by 0.1 eV for each of its atoms, and seldom by over 0.3. Alloys and other metal-rich compounds of Fe are left out in r²SCAN+U, and one of them might lower the mixture."]}, "run_times": {"this_property": ["HSE06 single point with band energies (20 atoms, 32 k-points, bands at 1 k-point, spin-polarised): 2.0 min on 16 vCPUs (Intel Xeon).", "PBEsol+U single point, 2 runs (20 atoms, 12 k-points, spin-polarised): 14 s each on 4 vCPUs (Intel Xeon).", "PBEsol+U search for the lowest filling of the orbitals (20 atoms, 12 k-points, spin-polarised, light settings): 59 s on 4 vCPUs (Intel Xeon Platinum 8259CL).", "HSE06 single point with band energies (20 atoms, 32 k-points, bands at 1 k-point, spin-polarised): 6.1 min on 16 vCPUs (AMD EPYC).", "Together these used 2.3 vCPU-hours."]}}